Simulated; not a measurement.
{"series": "Cu(CF3C(O)CC(CF3)O)(vtms)* → Cu(vtms)* + CF3C(O)CC(CF3)O* (vtms is vinyltrimethylsilane, SiC5H12), on the clean faces of conductors", "what_changes": "the face", "about": "These values are gathered from the members' own records, and the series may have further members that aren't given here. A pair of members is compared in the methods that have both. The methods disagree on it if two put it in opposite orders, each by more than any stated margin, and it's otherwise too close to tell if one is within that margin. Signs are counted likewise. A percentage is null where the mean size is within the margin. Agreement between methods doesn't show that they're right.", "quantities": [{"quantity": "the reaction's energy, in eV", "methods_and_checks": ["Plane-wave PAW DFT. rev-vdW-DF2 made the structures and vibrations, from starts that learned potentials proposed, and r²SCAN+rVV10, optB88-vdW and RPBE are single points on those structures. optB88-vdW is close kin to rev-vdW-DF2, so their agreement shows little, and RPBE has no dispersion, so it binds large fragments too weakly. A star marks what is adsorbed. Each fragment is alone in its cell on a clean face, where a film that grows is crowded and rough. Energies are electronic, with no zero-point energy unless they say so. Against 9 binding energies of H, O and small molecules on Ru, Rh and Ir, derived from measurements, the mean absolute error was 0.33 eV (29% of the mean size) in rev-vdW-DF2, 0.49 (43%) in r²SCAN+rVV10, 0.33 (29%) in optB88-vdW and 0.29 (25%) in RPBE. In rev-vdW-DF2, all of them were too strong. RPBE's error is mostly that of NH₃ and two alkanes, which it binds too weakly or not at all. In rev-vdW-DF2, 7 differences between them of over 0.2 eV (0.61 on average) were 25% off, and 100% had the right sign. So rev-vdW-DF2 missed our pass mark (0.2 eV and 25%, with differences under 50% off and 85% right in sign). Trends between faces are barely tested. No measured case had a halogen, a precursor or a large ligand, or was on Mo or a compound. In all 26 whole reactions that were checked against tabulated enthalpies (of metal halides, carbonyls and RuO₄), all four methods put the way from the gaseous precursor to the film too far uphill, by a mean 1.6 to 1.9 eV a molecule (47% to 57% of the mean size). Their spread doesn't show this error, and how it's shared among the steps is unknown."], "members": [{"member": "Cu(111)", "rev-vdW-DF2": 0.21, "r²SCAN+rVV10": 0.24, "optB88-vdW": 0.27, "RPBE": -0.13}, {"member": "η₂-CuAl(001)", "rev-vdW-DF2": -0.77, "r²SCAN+rVV10": -0.73, "optB88-vdW": -0.74, "RPBE": -0.86}, {"member": "θ-CuAl₂(001)", "rev-vdW-DF2": -0.46, "r²SCAN+rVV10": -0.51, "optB88-vdW": -0.35, "RPBE": -0.81}, {"member": "θ-CuAl₂(101)", "note": "Cu(CF3C(O)CC(CF3)O)(vtms)* is 0.25 eV higher in rev-vdW-DF2 in the lowest pose found with no bond past the usual limit.", "rev-vdW-DF2": -0.7, "r²SCAN+rVV10": -0.92, "optB88-vdW": -0.64, "RPBE": -0.27}], "agreement": {"margin": 0.05, "all methods but RPBE": {"on_each_member's_sign": {"agree": 4, "disagree": 0}, "on_each_pair's_order": {"agree": 5, "disagree": 1}}, "all methods": {"on_each_member's_sign": {"agree": 3, "disagree": 1}, "on_each_pair's_order": {"agree": 3, "disagree": 2, "too_close_to_tell": 1}}, "r²SCAN+rVV10 against rev-vdW-DF2": {"on_each_member's_sign": {"agree": 4, "disagree": 0}, "on_each_pair's_order": {"agree": 5, "disagree": 1}, "mean_difference": -0.05, "mean_absolute_difference_as_percent_of_the_mean_size": 15.9, "mean_absolute_difference_in_changes_between_members_as_percent_of_their_mean_size": 27.0}, "optB88-vdW against rev-vdW-DF2": {"on_each_member's_sign": {"agree": 4, "disagree": 0}, "on_each_pair's_order": {"agree": 6, "disagree": 0}, "mean_difference": 0.065, "mean_absolute_difference_as_percent_of_the_mean_size": 12.1, "mean_absolute_difference_in_changes_between_members_as_percent_of_their_mean_size": 7.5}, "RPBE against rev-vdW-DF2": {"on_each_member's_sign": {"agree": 3, "disagree": 1}, "on_each_pair's_order": {"agree": 4, "disagree": 1, "too_close_to_tell": 1}, "mean_difference": -0.0875, "mean_absolute_difference_as_percent_of_the_mean_size": 56.5, "mean_absolute_difference_in_changes_between_members_as_percent_of_their_mean_size": 81.4}}}, {"quantity": "the barrier, as the rise from the reactants to the highest of them, the top and the products, in eV", "methods_and_checks": ["Plane-wave PAW DFT. rev-vdW-DF2 made the structures and vibrations, from starts that learned potentials proposed, and r²SCAN+rVV10, optB88-vdW and RPBE are single points on those structures. optB88-vdW is close kin to rev-vdW-DF2, so their agreement shows little, and RPBE has no dispersion, so it binds large fragments too weakly. A star marks what is adsorbed. Each fragment is alone in its cell on a clean face, where a film that grows is crowded and rough. Energies are electronic, with no zero-point energy unless they say so. Against 15 barriers of small molecules on Ru, Rh, Ir and NiAl, derived from measurements (three are those of functionals that match molecular beams, one of them RPBE), the mean absolute error was 0.41 eV (46% of the mean size) in rev-vdW-DF2, 0.50 (55%) in r²SCAN+rVV10, 0.35 (39%) in optB88-vdW and 0.16 (18%) in RPBE. On average rev-vdW-DF2 put the 7 from the gas 0.56 eV (77%) too low, the 5 splittings on the surface 0.29 eV (31%) too low and the 3 recombinations 0.28 eV (22%) too high. In rev-vdW-DF2, 29 differences between them of over 0.2 eV (0.87 on average) were 58% off, and 86% had the right sign. So rev-vdW-DF2 missed our pass mark (0.2 eV and 25%, with differences under 50% off and 85% right in sign). RPBE met it. Trends between faces are barely tested. No measured case had a halogen, a precursor or a large ligand, or was on Mo or a silicide. In all 26 whole reactions that were checked against tabulated enthalpies (of metal halides, carbonyls and RuO₄), all four methods put the way from the gaseous precursor to the film too far uphill, by a mean 1.6 to 1.9 eV a molecule (47% to 57% of the mean size). Their spread doesn't show this error, and how it's shared among the steps is unknown."], "members": [{"member": "Cu(111)", "note": "In DFT a rough band between a minimum of the reactants and one of the products showed no saddle above both, so the top is the highest minimum on it. The minimum just after the top lies 0.27 eV below the products apart, so the way back from there is that much higher.", "rev-vdW-DF2": 0.21, "r²SCAN+rVV10": 0.24, "optB88-vdW": 0.27, "RPBE": 0.02}, {"member": "η₂-CuAl(001)", "rev-vdW-DF2": 0.1, "r²SCAN+rVV10": 0.13, "optB88-vdW": 0.12, "RPBE": 0.16}, {"member": "θ-CuAl₂(001)", "r²SCAN+rVV10": 0.73, "optB88-vdW": 0.97, "RPBE": 0.69}, {"member": "θ-CuAl₂(101)", "note": "The Cu–O distance is already 2.26 Å in the minimum before this saddle, as such a bond is stretched in the reactant too. Cu(CF3C(O)CC(CF3)O)(vtms)* is 0.25 eV higher in rev-vdW-DF2 in the lowest pose found with no bond past the usual limit. On a rigid slab the saddle has no imaginary mode, so its lowest one is left out of the rates.", "rev-vdW-DF2": 0.03, "r²SCAN+rVV10": 0.0, "optB88-vdW": 0.06, "RPBE": 0.06}]}]}